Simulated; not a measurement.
{"formula": "MnS2", "space_group": "P2_1/c", "property": "electric field gradients and quadrupole couplings", "method": {"name": "r²SCAN", "program": "dft", "known_error": "In our tests on 74 crystals, 83 quadrupole couplings of various elements lay typically 10% from the measured ones, and within 25% four times in five, though small ones can be far off."}, "notes": ["The gradients are for atoms at rest. Vzz is the tensor's principal value of largest size. A coupling is the size of eQVzz/h, for the isotope's tabulated quadrupole moment Q (Stone, IAEA, INDC(NDS)-0833, 2021). A site's number counts its element's sites in the structure's order."], "structure": {"cell": {"a": 5.602, "b": 5.53, "c": 5.636, "beta": 111.47}, "sites": [["Mn", "4e", 0.2245, 0.0019, 0.2132], ["S", "4e", 0.1539, 0.133, 0.8286], ["S", "4e", 0.3487, 0.6253, 0.1329]], "relaxed_in": "r²SCAN", "starting_structure": "a calculated one from the Open Quantum Materials Database"}, "values": {"sites": {"Mn": {"Vzz_1e21_V_per_m2": -5.35, "asymmetry": 0.46, "Vzz_axis": "towards a neighbouring S", "isotope": "55Mn", "quadrupole_coupling_size_MHz": 42.7, "highest_NQR_line_MHz": 12.3}, "S1": {"Vzz_1e21_V_per_m2": 12.3, "asymmetry": 0.3, "isotope": "33S", "quadrupole_coupling_size_MHz": 20.6, "highest_NQR_line_MHz": 10.4}, "S2": {"Vzz_1e21_V_per_m2": 12.8, "asymmetry": 0.1, "isotope": "33S", "quadrupole_coupling_size_MHz": 21.5, "highest_NQR_line_MHz": 10.8}}}, "ground_state": {"method": "r²SCAN", "program": "dft", "energy_above_hull_meV_per_atom": 237, "magnetic_order": "none"}, "notes_on_the_results": {"notes": ["By Löwdin's projections, Mn's d orbitals hold 6.05 electrons, and dxy + dx²−y² − (dxz + dyz)/2 − dz² is −0.26, with z along the axis of Vzz. These counts move charge from anions to cations, so they compare only between sites with like neighbours, and to about 0.03 electron. A positive imbalance makes Vzz more positive, but uneven p orbitals, which aren't counted, often outweigh it.", "The remaining notes are on the crystal's structure and ground state.", "The crystal lies 237 meV per atom above another structure of this formula, one built by analogy with a form of VS₂, in space group P-3m1.", "Another structure of this formula, one from the Materials Project in space group Pa-3, lies 173 meV per atom below the crystal.", "At its size, the gap in r²SCAN is typically 20 to 40% too narrow, by our tests, and can be under half the real one."]}, "run_times": {"this_property": ["r²SCAN single point with electric field gradients (12 atoms, 252 k-points): 20 s on 4 vCPUs (Intel Xeon).", "r²SCAN single point (12 atoms, 252 k-points): 43 s on 4 vCPUs (Intel Xeon).", "Together these used 4.2 vCPU-minutes."]}}